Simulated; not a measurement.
{"material": "amorphous B₀.₇Al₀.₃O₁.₅ on GaN", "family": "amorphous insulators on GaN and silicon carbide", "design": {"channel": "GaN", "host": "B", "guest": "Al", "share": 0.3, "nitrogen": 0}, "what": "one cell of amorphous B₀.₇Al₀.₃O₁.₅", "formula": "Al15B35O75", "method": "Quenched from the melt with the learned potential PET-MAD, which also gave the vibrations, and relaxed with its cell in r²SCAN (our DFT code). The gap with vibrations is from one snapshot, so its difference from the gap at rest is noisy. A gap is at Γ. It passes over one filled level for every 20 anions, and up to as many empty ones that are spread over fewer than ten atoms. The optical permittivity is from r²SCAN in VASP.", "check_against_measurements": {"summary": "Barriers for holes were compared with 18 photoemission values from three groups, mostly of simple oxides on GaN. A change of insulator within one group's values was 0.63 eV off, against 1.03 eV for predicting no change, but among the metal oxides alone it was hardly better than predicting no change. Barriers for electrons failed the same check (1.6 eV off, no better than no change), and oxynitrides, the interface's own dipole and the other properties are unchecked.", "properties": {"barrier for holes": {"bar": "missed, with an error in a change of 0.63 eV, where 0.5 was allowed and predicting no change gives 1.03", "least_change_taken_as_resolved": "0.65 eV"}}, "failed": {"barrier for electrons": "an error in a change of 1.63 eV, against a bar of 0.50 and 1.60 for predicting no change"}}, "known_limit": "Against 12 measured cases on GaN and SiC, ten of this method's conduction edges were within about 0.8 eV, as often high as low. MgO's was about 3 eV too low, and that of an oxide of Al and Ti 1.5 eV too high. So a change in the barrier for electrons between insulators was no better than predicting none.", "caveats": ["By our own rule, a cell is partly crystallised if its cations' strongest Bragg peak is over half a perfect crystal's. Glassy ones have 0.15 to 0.4 of it, and some lie between.", "The hybrid's gaps of these glasses can miss those of real films by about 2 eV either way. Silica's is 9.9 eV against a measured 8.9 (Afanas'ev and Stesmans, 2000), and MgO's barriers on GaN are 2.3 eV for holes and 0.1 for electrons, against a measured 1.2 and 2.8 (Supardan and colleagues, 2019)."], "quench_ps": 13.8, "partly_crystallised": false, "density_g_cm3": 1.941, "optical_permittivity_zz": 2.104, "gap_ev": {"r2scan": 5.524, "hse06": 6.643, "dielectric_dependent_pbe0": 9.687, "dielectric_dependent_pbe0_with_vibrations": 9.49}, "cations": {"Al": {"anions_around": 4.4, "median_bond_angstrom": 1.796}, "B": {"anions_around": 3.0, "median_bond_angstrom": 1.365}}, "largest_force_left_ev_angstrom": 0.097, "structure_from_learned_potential": {"lattice_angstrom": [[11.987, 0.0, 0.0], [0.0, 11.987, 0.0], [0.0, 0.0, 11.987]], "sites_fractional": [["O", 0.1883, 0.1697, 0.9675], ["O", 0.0793, 0.313, 0.394], ["O", 0.9663, 0.1362, 0.2396], ["O", 0.3369, 0.562, 0.8184], ["B", 0.4782, 0.2653, 0.6754], ["B", 0.708, 0.0815, 0.6897], ["Al", 0.9626, 0.253, 0.3236], ["B", 0.65, 0.4613, 0.122], ["O", 0.6688, 0.455, 0.0127], ["O", 0.4612, 0.1023, 0.3772], ["B", 0.2903, 0.8634, 0.3747], ["B", 0.589, 0.7025, 0.659], ["B", 0.7994, 0.2977, 0.4702], ["O", 0.0472, 0.8154, 0.7351], ["O", 0.9736, 0.5531, 0.9599], ["O", 0.7892, 0.0957, 0.7659], ["O", 0.6006, 0.7313, 0.141], ["Al", 0.4929, 0.6411, 0.1665], ["B", 0.0305, 0.6285, 0.0241], ["Al", 0.8119, 0.0638, 0.4657], ["O", 0.0864, 0.9276, 0.8962], ["B", 0.964, 0.4429, 0.9955], ["B", 0.8414, 0.4081, 0.1798], ["Al", 0.476, 0.9826, 0.4547], ["O", 0.2088, 0.791, 0.4042], ["Al", 0.7475, 0.6969, 0.5505], ["B", 0.4844, 0.1612, 0.025], ["B", 0.1164, 0.7549, 0.3493], ["O", 0.5385, 0.5844, 0.9429], ["O", 0.4349, 0.9184, 0.1286], ["O", 0.1972, 0.2291, 0.5872], ["O", 0.1517, 0.2451, 0.1809], ["O", 0.4819, 0.0016, 0.5949], ["B", 0.5588, 0.2209, 0.2008], ["O", 0.3853, 0.8595, 0.4458], ["B", 0.4198, 0.2025, 0.3578], ["O", 0.9036, 0.7644, 0.5613], ["O", 0.912, 0.9601, 0.4944], ["Al", 0.4461, 0.6523, 0.8514], ["B", 0.6126, 0.5046, 0.925], ["O", 0.9967, 0.1468, 0.0463], ["O", 0.4872, 0.2748, 0.2809], ["O", 0.2543, 0.823, 0.0552], ["B", 0.8703, 0.4984, 0.4938], ["B", 0.0241, 0.9024, 0.8066], ["B", 0.2742, 0.528, 0.535], ["B", 0.6225, 0.3261, 0.5604], ["O", 0.3215, 0.2473, 0.384], ["B", 0.6981, 0.8833, 0.3726], ["O", 0.2949, 0.0912, 0.1037], ["O", 0.2558, 0.5358, 0.6428], ["O", 0.515, 0.2871, 0.5662], ["O", 0.1822, 0.6731, 0.7663], ["O", 0.1448, 0.2742, 0.7843], ["O", 0.6982, 0.7124, 0.6861], ["O", 0.3671, 0.67, 0.1087], ["O", 0.5402, 0.0631, 0.0353], ["O", 0.1298, 0.9668, 0.121], ["B", 0.2952, 0.1465, 0.0011], ["O", 0.1167, 0.7262, 0.2391], ["B", 0.2602, 0.591, 0.745], ["B", 0.8993, 0.0701, 0.789], ["B", 0.5019, 0.0806, 0.6705], ["O", 0.5998, 0.0889, 0.7294], ["O", 0.2127, 0.4442, 0.48], ["O", 0.0903, 0.6919, 0.5916], ["O", 0.093, 0.5772, 0.1085], ["Al", 0.2858, 0.9415, 0.1457], ["O", 0.7267, 0.4316, 0.199], ["O", 0.1313, 0.5373, 0.2936], ["O", 0.8579, 0.2027, 0.4281], ["O", 0.8283, 0.0647, 0.1166], ["O", 0.4631, 0.6595, 0.3265], ["O", 0.028, 0.7392, 0.0113], ["B", 0.8658, 0.8613, 0.5066], ["O", 0.8989, 0.3698, 0.2694], ["O", 0.3774, 0.4814, 0.3153], ["O", 0.4992, 0.6921, 0.7217], ["B", 0.3409, 0.7475, 0.0279], ["Al", 0.0544, 0.2267, 0.9049], ["O", 0.3946, 0.1786, 0.9561], ["O", 0.9309, 0.9612, 0.7747], ["Al", 0.2116, 0.2961, 0.4595], ["O", 0.3148, 0.3671, 0.1319], ["O", 0.5783, 0.8852, 0.3987], ["O", 0.8631, 0.3822, 0.5037], ["O", 0.5402, 0.4929, 0.1639], ["B", 0.1063, 0.7272, 0.7017], ["B", 0.605, 0.3992, 0.7437], ["Al", 0.7217, 0.0407, 0.2066], ["O", 0.8859, 0.424, 0.0794], ["B", 0.0092, 0.7263, 0.522], ["Al", 0.1117, 0.856, 0.019], ["Al", 0.1298, 0.1117, 0.1012], ["Al", 0.433, 0.4001, 0.2127], ["O", 0.4248, 0.1668, 0.6915], ["O", 0.6423, 0.1588, 0.228], ["O", 0.2875, 0.9356, 0.2917], ["B", 0.9257, 0.1177, 0.1321], ["Al", 0.4981, 0.7598, 0.4343], ["O", 0.645, 0.4677, 0.8213], ["O", 0.0209, 0.744, 0.41], ["B", 0.526, 0.9681, 0.0982], ["O", 0.7406, 0.9978, 0.3497], ["O", 0.6862, 0.2924, 0.4722], ["O", 0.9766, 0.5338, 0.4757], ["O", 0.5085, 0.3374, 0.7584], ["O", 0.3492, 0.5944, 0.4757], ["Al", 0.0804, 0.466, 0.4039], ["B", 0.1714, 0.2506, 0.6875], ["O", 0.5185, 0.2488, 0.095], ["O", 0.0205, 0.3595, 0.949], ["O", 0.7829, 0.567, 0.5006], ["B", 0.3929, 0.5745, 0.3716], ["O", 0.5812, 0.6991, 0.5358], ["O", 0.6323, 0.9304, 0.146], ["B", 0.2297, 0.3103, 0.1567], ["B", 0.6494, 0.8175, 0.1882], ["B", 0.1136, 0.6136, 0.2127], ["O", 0.7248, 0.0751, 0.5775], ["O", 0.9688, 0.1514, 0.8187], ["O", 0.7575, 0.8334, 0.47], ["O", 0.391, 0.7599, 0.9298], ["O", 0.6658, 0.3866, 0.6462], ["O", 0.7171, 0.8119, 0.2783]]}, "structure_after_r2scan": {"lattice_angstrom": [[11.916, 0.016, 0.024], [0.016, 11.817, 0.054], [0.024, 0.054, 12.05]], "sites_fractional": [["O", 0.1745, 0.1819, 0.991], ["O", 0.0707, 0.2988, 0.4012], ["O", 0.9712, 0.1136, 0.226], ["O", 0.3769, 0.5793, 0.7853], ["B", 0.4896, 0.2621, 0.679], ["B", 0.72, 0.0811, 0.6805], ["Al", 0.9759, 0.2448, 0.2961], ["B", 0.6267, 0.4327, 0.1055], ["O", 0.6446, 0.435, 0.9938], ["O", 0.4512, 0.0992, 0.3882], ["B", 0.3003, 0.8468, 0.3715], ["B", 0.6215, 0.734, 0.6818], ["B", 0.8057, 0.3046, 0.449], ["O", 0.0837, 0.8326, 0.7143], ["O", 0.9702, 0.5625, 0.9511], ["O", 0.8059, 0.0991, 0.7513], ["O", 0.6004, 0.7223, 0.1363], ["Al", 0.5034, 0.625, 0.0964], ["B", 0.0357, 0.6284, 0.0159], ["Al", 0.8134, 0.0693, 0.4527], ["O", 0.0956, 0.9229, 0.8915], ["B", 0.9435, 0.4542, 0.9912], ["B", 0.8232, 0.3969, 0.1614], ["Al", 0.474, 0.9808, 0.4659], ["O", 0.2534, 0.741, 0.3594], ["Al", 0.7591, 0.7047, 0.5541], ["B", 0.4727, 0.1589, 0.0369], ["B", 0.1428, 0.7242, 0.34], ["O", 0.5378, 0.5988, 0.9509], ["O", 0.4209, 0.9252, 0.143], ["O", 0.1791, 0.2377, 0.6141], ["O", 0.1098, 0.2652, 0.1948], ["O", 0.4814, 0.9932, 0.6058], ["B", 0.5395, 0.2198, 0.2131], ["O", 0.3855, 0.8546, 0.452], ["B", 0.4064, 0.2001, 0.3705], ["O", 0.931, 0.777, 0.5477], ["O", 0.9213, 0.9711, 0.4762], ["Al", 0.4553, 0.6835, 0.8485], ["B", 0.6023, 0.5084, 0.9166], ["O", 0.9801, 0.1438, 0.0377], ["O", 0.4661, 0.2745, 0.2899], ["O", 0.2483, 0.8231, 0.072], ["B", 0.8781, 0.5115, 0.4671], ["B", 0.0456, 0.9081, 0.7934], ["B", 0.2669, 0.5117, 0.5472], ["B", 0.63, 0.3313, 0.5578], ["O", 0.3099, 0.2415, 0.4089], ["B", 0.698, 0.8805, 0.3755], ["O", 0.2761, 0.106, 0.1334], ["O", 0.245, 0.5089, 0.6565], ["O", 0.5281, 0.2784, 0.5703], ["O", 0.2096, 0.6806, 0.7535], ["O", 0.1512, 0.2987, 0.8113], ["O", 0.7346, 0.7311, 0.6937], ["O", 0.3657, 0.6639, 0.108], ["O", 0.5343, 0.0613, 0.0432], ["O", 0.1202, 0.9711, 0.1217], ["B", 0.2792, 0.1575, 0.0285], ["O", 0.1092, 0.654, 0.2587], ["B", 0.2798, 0.5896, 0.7331], ["B", 0.9162, 0.0749, 0.776], ["B", 0.5105, 0.0741, 0.6766], ["O", 0.6136, 0.0817, 0.7266], ["O", 0.1986, 0.4405, 0.4822], ["O", 0.1135, 0.6949, 0.5807], ["O", 0.1096, 0.561, 0.0837], ["Al", 0.2719, 0.9498, 0.1618], ["O", 0.7046, 0.3958, 0.1781], ["O", 0.133, 0.4577, 0.2501], ["O", 0.8585, 0.2064, 0.4075], ["O", 0.8072, 0.074, 0.1157], ["O", 0.4798, 0.648, 0.3703], ["O", 0.0332, 0.7403, 0.0223], ["B", 0.8813, 0.8691, 0.494], ["O", 0.8887, 0.3467, 0.2377], ["O", 0.3697, 0.4879, 0.3256], ["O", 0.5414, 0.7505, 0.7564], ["B", 0.3341, 0.7504, 0.0379], ["Al", 0.0469, 0.2318, 0.9153], ["O", 0.3788, 0.1732, 0.9742], ["O", 0.9516, 0.9657, 0.7587], ["Al", 0.1959, 0.2859, 0.4794], ["O", 0.2836, 0.3626, 0.1542], ["O", 0.582, 0.8861, 0.4154], ["O", 0.872, 0.3932, 0.4701], ["O", 0.5225, 0.4773, 0.1464], ["B", 0.1343, 0.7354, 0.6874], ["B", 0.6026, 0.4143, 0.7345], ["Al", 0.7049, 0.0417, 0.2082], ["O", 0.8615, 0.4579, 0.0739], ["B", 0.0377, 0.7456, 0.5119], ["Al", 0.1116, 0.8627, 0.0203], ["Al", 0.1079, 0.1229, 0.1221], ["Al", 0.407, 0.4027, 0.2193], ["O", 0.4366, 0.1636, 0.702], ["O", 0.6209, 0.1537, 0.2425], ["O", 0.2704, 0.9338, 0.3079], ["B", 0.9121, 0.1108, 0.123], ["Al", 0.5077, 0.7575, 0.4574], ["O", 0.6276, 0.497, 0.8074], ["O", 0.0616, 0.7725, 0.4044], ["B", 0.5153, 0.9672, 0.1086], ["O", 0.7404, 0.9934, 0.3443], ["O", 0.6929, 0.3017, 0.4681], ["O", 0.9814, 0.5481, 0.4315], ["O", 0.5157, 0.3414, 0.7569], ["O", 0.3518, 0.5734, 0.5022], ["Al", 0.0793, 0.45, 0.3929], ["B", 0.1642, 0.2669, 0.7146], ["O", 0.5043, 0.2473, 0.106], ["O", 0.9881, 0.3592, 0.9551], ["O", 0.7934, 0.5787, 0.4955], ["B", 0.4004, 0.5698, 0.3949], ["O", 0.5964, 0.7138, 0.5649], ["O", 0.6202, 0.9241, 0.1547], ["B", 0.1792, 0.3552, 0.1928], ["B", 0.6398, 0.8078, 0.1936], ["B", 0.1221, 0.5644, 0.1925], ["O", 0.7306, 0.0774, 0.5682], ["O", 0.9856, 0.1565, 0.8096], ["O", 0.7708, 0.8342, 0.4674], ["O", 0.3841, 0.7694, 0.939], ["O", 0.6656, 0.4039, 0.6388], ["O", 0.7031, 0.8005, 0.2861]]}, "run_times": ["r²SCAN and HSE06 on the channel's crystal in our DFT code (4 atoms): 11 s on 16 vCPUs (Intel Xeon).", "melt, quench and vibrations of the glass with PET-MAD, 6 runs (125 atoms): 2,327 to 3,425 s each on 4 vCPUs (AMD EPYC).", "r²SCAN relaxation of the glass in our DFT code, 6 runs (125 atoms): 206 to 721 s each on 16 vCPUs (AMD EPYC, Intel Xeon).", "levels of the glass in our DFT code, once with HSE06 and twice with dielectric-dependent PBE0, 6 runs (125 atoms): 221 to 334 s each on 16 vCPUs (AMD EPYC).", "melt and quench of the insulator on the channel with PET-MAD, 10 runs (312 atoms): 1,132 to 2,478 s each on 16 vCPUs (AMD EPYC, Intel Xeon).", "r²SCAN relaxation of the stack in our DFT code, 10 runs (402 atoms): 334 to 1,125 s each on 16 vCPUs (AMD EPYC, Intel Xeon)."]}